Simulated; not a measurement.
{"formula": "EuWF6", "space_group": "C2/m", "property": "altermagnetism and spin splitting", "method": {"name": "r²SCAN+U (U = 3 eV on W)", "program": "dft", "known_error": "Its classing of a given order agreed with a second analysis for all 137 antiferromagnets in our tests, so it is as sure as the calculated order and structure."}, "notes": ["The values leave out spin–orbit coupling.", "The remaining notes are on the crystal's structure and ground state.", "r²SCAN can make the volume of a compound of divalent Eu 5% too small.", "The magnetic orders were compared without spin–orbit coupling, which is strong on W, and can change which is lowest.", "r²SCAN+U can choose the wrong magnetic order, or give one to a crystal that really has none.", "With a U, an order of the d orbitals can distort a crystal far more than it really does."], "caution": "The crystal's structure or ground state is in some doubt; see the notes after the results.", "values": {"is_altermagnet": false, "largest_spin_moment_within_a_sphere_μB": 6.42}, "structure": {"cell": {"a": 10.576, "b": 6.114, "c": 6.11, "beta": 125.19}, "sites": [["Eu", "2a", 0, 0, 0], ["W", "2d", 0, 0.5, 0.5], ["F", "4i", 0.2662, 0, 0.3126], ["F", "8j", 0.0243, 0.2691, 0.7521]], "relaxed_in": "r²SCAN+U (U = 3 eV on W)", "starting_structure": "a calculated one, made by putting other elements into a structure from the Materials Project or the Crystallography Open Database and relaxing it with the learned potential PET-OMat"}, "ground_state": {"method": "r²SCAN+U", "program": "dft", "energy_above_hull_meV_per_atom": 46, "magnetic_order": "antiferromagnetic"}, "notes_on_the_results": {"notes": ["In the calculated order, W spins are opposed in 2/3 of the W–W pairs at 6.11 Å and in none at 8.64 Å. In the calculated order, Eu spins are opposed in 2/3 of the Eu–Eu pairs at 6.11 Å and in none at 8.64 Å. The real crystal's pattern can be another.", "It isn't an altermagnet, since a translation takes one spin's atoms to the other's, which makes the two spins' bands the same at every k-point. None of the orders that were searched is one.", "The remaining notes are on the crystal's structure and ground state.", "The crystal's relaxation began in space group Fm-3m with 8 atoms in the primitive cell, and didn't keep that symmetry.", "r²SCAN puts europium's filled 4f states too high, which often closes a gap. In that functional the crystal's electrons nearly fill whole bands, so the real one may well be a semiconductor."]}}